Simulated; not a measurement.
{"formula": "CrPd3", "space_group": "Pm-3m", "property": "Bader charges", "method": {"name": "r²SCAN, with Bader's analysis of the density", "program": "our DFT code", "known_error": "In our tests on over 100 crystals, our DFT code's and VASP's mean charges of an element differed by 0.01 e in the median, and by about 0.3 e at most, in perchlorates, where our DFT code's match a calculation with all the electrons."}, "notes": ["A Bader charge is not an oxidation state: in a salt it's usually smaller, and in an alloy it also counts how the atoms share the space.", "Our own script averages the atoms' charges, and gives any maximum of the density on a bond between two like atoms of a non-metal or metalloid to those atoms.", "Electrons between the atoms, as in an electride, count as an atom's unless the density has a maximum there.", "The remaining notes are on the crystal's structure and ground state.", "r²SCAN can give a metal moments that are too large, or that the real one lacks, and can choose the wrong order."], "values": {"mean_charges_e": {"Cr": 1.02, "Pd": -0.34}, "mean_basin_volumes_Å3": {"Cr": 10.7, "Pd": 16.1}}, "structure": {"cell": {"a": 3.892}, "sites": [["Cr", "1a", 0, 0, 0], ["Pd", "3c", 0, 0.5, 0.5]], "relaxed_in": "r²SCAN", "starting_structure": "a calculated one from the Materials Project"}, "ground_state": {"method": "r²SCAN", "program": "our DFT code", "energy_above_hull_meV_per_atom": 0, "magnetic_order": "antiferromagnetic"}, "run_times": {"this_property": ["Our DFT code, r²SCAN single point with Bader charges (8 atoms, 9×9×9 k-mesh, spin-polarised): 25 s on 4 vCPUs (AMD EPYC)."]}}